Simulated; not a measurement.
{"formula": "Rb3CdB5O10", "space_group": "P2_1/c", "property": "electric field gradients and quadrupole couplings", "method": {"name": "r²SCAN", "program": "dft", "known_error": "In our tests on 74 crystals, 83 quadrupole couplings of various elements lay typically 10% from the measured ones, and within 25% four times in five, though small ones can be far off."}, "notes": ["The gradients are for atoms at rest. Vzz is the tensor's principal value of largest size. A coupling is the size of eQVzz/h, for the isotope's tabulated quadrupole moment Q (Stone, IAEA, INDC(NDS)-0833, 2021). A site's number counts its element's sites in the structure's order.", "The remaining notes are on the crystal's structure and ground state.", "The gap in r²SCAN is typically 20 to 30% too narrow, by our tests."], "caution": "Some of these results are doubtful; see the notes after them.", "structure": {"cell": {"a": 7.958, "b": 20.168, "c": 8.374, "beta": 121.59}, "sites": [["Rb", "4e", 0.1649, 0.079, 0.0111], ["Rb", "4e", 0.185, 0.0634, 0.4716], ["Rb", "4e", 0.2183, 0.7456, 0.202], ["Cd", "4e", 0.3335, 0.6068, 0.0076], ["B", "4e", 0.1101, 0.1904, 0.7121], ["B", "4e", 0.3173, 0.5801, 0.3575], ["B", "4e", 0.3204, 0.5772, 0.6535], ["B", "4e", 0.35, 0.2183, 0.3303], ["B", "4e", 0.4725, 0.1627, 0.8854], ["O", "4e", 0.0762, 0.671, 0.8655], ["O", "4e", 0.1534, 0.2413, 0.2331], ["O", "4e", 0.2511, 0.553, 0.471], ["O", "4e", 0.2518, 0.5541, 0.1875], ["O", "4e", 0.2707, 0.5449, 0.7633], ["O", "4e", 0.2626, 0.1457, 0.7753], ["O", "4e", 0.3805, 0.1528, 0.3474], ["O", "4e", 0.4305, 0.6345, 0.7088], ["O", "4e", 0.4424, 0.6337, 0.4257], ["O", "4e", 0.5005, 0.7351, 0.5982]], "relaxed_in": "r²SCAN", "starting_structure": "a calculated one from the Materials Project"}, "values": {"sites": {"Rb1": {"Vzz_1e21_V_per_m2": 3.91, "asymmetry": 0.81, "isotope": "87Rb", "quadrupole_coupling_size_MHz": 12.6, "highest_NQR_line_MHz": 6.96}, "Rb2": {"Vzz_1e21_V_per_m2": 3.73, "asymmetry": 0.73, "isotope": "87Rb", "quadrupole_coupling_size_MHz": 12.0, "highest_NQR_line_MHz": 6.53}, "Rb3": {"Vzz_1e21_V_per_m2": -5.99, "asymmetry": 0.35, "isotope": "87Rb", "quadrupole_coupling_size_MHz": 19.3, "highest_NQR_line_MHz": 9.87}, "Cd": {"Vzz_1e21_V_per_m2": 8.73, "asymmetry": 0.68}, "B1": {"Vzz_1e21_V_per_m2": 2.46, "asymmetry": 0.46, "Vzz_axis": "at 89° to its shortest bond (to O)", "isotope": "11B", "quadrupole_coupling_size_MHz": 2.41, "highest_NQR_line_MHz": 1.25}, "B2": {"Vzz_1e21_V_per_m2": 2.48, "asymmetry": 0.54, "Vzz_axis": "at 89° to its shortest bond (to O)", "isotope": "11B", "quadrupole_coupling_size_MHz": 2.43, "highest_NQR_line_MHz": 1.27}, "B3": {"Vzz_1e21_V_per_m2": 2.5, "asymmetry": 0.51, "Vzz_axis": "at 90° to its shortest bond (to O)", "isotope": "11B", "quadrupole_coupling_size_MHz": 2.45, "highest_NQR_line_MHz": 1.28}, "B4": {"Vzz_1e21_V_per_m2": 2.46, "asymmetry": 0.51, "Vzz_axis": "along c", "isotope": "11B", "quadrupole_coupling_size_MHz": 2.42, "highest_NQR_line_MHz": 1.26}, "B5": {"Vzz_1e21_V_per_m2": -0.35, "asymmetry": 0.31, "Vzz_axis": "at 56° to its shortest bond (to O)", "isotope": "11B", "quadrupole_coupling_size_MHz": 0.344, "highest_NQR_line_MHz": 0.175}, "O1": {"Vzz_1e21_V_per_m2": -8.08, "asymmetry": 0.75, "isotope": "17O", "quadrupole_coupling_size_MHz": 5.0, "highest_NQR_line_MHz": 1.38}, "O2": {"Vzz_1e21_V_per_m2": 7.52, "asymmetry": 0.43, "isotope": "17O", "quadrupole_coupling_size_MHz": 4.65, "highest_NQR_line_MHz": 1.35}, "O3": {"Vzz_1e21_V_per_m2": 7.87, "asymmetry": 0.51, "isotope": "17O", "quadrupole_coupling_size_MHz": 4.87, "highest_NQR_line_MHz": 1.4}, "O4": {"Vzz_1e21_V_per_m2": 4.89, "asymmetry": 0.78, "isotope": "17O", "quadrupole_coupling_size_MHz": 3.03, "highest_NQR_line_MHz": 0.829}, "O5": {"Vzz_1e21_V_per_m2": 4.53, "asymmetry": 0.86, "isotope": "17O", "quadrupole_coupling_size_MHz": 2.8, "highest_NQR_line_MHz": 0.758}, "O6": {"Vzz_1e21_V_per_m2": 8.24, "asymmetry": 0.18, "isotope": "17O", "quadrupole_coupling_size_MHz": 5.1, "highest_NQR_line_MHz": 1.52}, "O7": {"Vzz_1e21_V_per_m2": 6.03, "asymmetry": 0.38, "isotope": "17O", "quadrupole_coupling_size_MHz": 3.73, "highest_NQR_line_MHz": 1.09}, "O8": {"Vzz_1e21_V_per_m2": 8.37, "asymmetry": 0.38, "isotope": "17O", "quadrupole_coupling_size_MHz": 5.18, "highest_NQR_line_MHz": 1.51}, "O9": {"Vzz_1e21_V_per_m2": 8.46, "asymmetry": 0.16, "isotope": "17O", "quadrupole_coupling_size_MHz": 5.23, "highest_NQR_line_MHz": 1.56}, "O10": {"Vzz_1e21_V_per_m2": 8.94, "asymmetry": 0.06, "isotope": "17O", "quadrupole_coupling_size_MHz": 5.53, "highest_NQR_line_MHz": 1.66}}}, "ground_state": {"method": "r²SCAN", "program": "dft", "energy_above_hull_meV_per_atom": 0, "magnetic_order": "none"}, "notes_on_the_results": {"notes": ["By Löwdin's projections, B2's p orbital along the axis of Vzz holds 0.57 electrons, and the two across it 0.62 each on average; B3's p orbital along the axis of Vzz holds 0.57 electrons, and the two across it 0.63 each on average; B4's p orbital along the axis of Vzz holds 0.55 electrons, and the two across it 0.62 each on average. These counts move charge from anions to cations, so they compare only between sites with like neighbours, and to about 0.03 electron. In our tests an imbalance of under 0.2 electron followed the gradient poorly.", "Where the asymmetry is near 1, Vzz's sign and axis say little."]}, "run_times": {"this_property": ["r²SCAN single point with electric field gradients (76 atoms, 48 k-points): 48 s on 16 vCPUs (AMD EPYC).", "r²SCAN single point (76 atoms, 48 k-points): 80 s on 16 vCPUs (AMD EPYC).", "Together these used 34 vCPU-minutes."]}}